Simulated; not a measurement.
{"property": "binding energies and charge levels of a defect pair", "host": "silicon", "formula": "Si", "space_group": "Fd-3m", "defect": "Al on a site of Si next to an interstitial Ni", "symbol": "Al_Si–Ni_i", "method": "The defects' values and the gaps are calculated by DFT, and not measured. The main ones are the hybrid HSE06's, with r²SCAN's beside them where those were obtained. The program is the DFT code, a plane-wave PAW code, at 420 eV, with one mean-value k-point in each supercell. In every functional the cell is held at r²SCAN's lattice, and the host's sites and the distances between them are r²SCAN's. At each charge r²SCAN relaxed many starts in the small cell (sites, bonds made or broken, spins and random moves), and the best of those in the main cell. HSE06 then relaxed the best few at the charges that might be stable, with further starts where a carrier might settle on one atom. In the main cell the lowest states' energies add r²SCAN's change from that k-point to a 2×2×2 mesh. Charged cells have Kumagai and Oba's correction (Phys. Rev. B 89, 195205), by our own code, with the static permittivity. Band edges are the perfect crystal's in the same functional, a hybrid's from a coarse mesh plus r²SCAN's change to a fine one, and they aren't shifted to the measured gap. As a check of the size, r²SCAN's lowest structures were relaxed again in the large cell. There is no spin–orbit coupling, dispersion term or vibrational energy. Each run's spin is collinear and fixed. Open shells with no net spin were tried only on dangling bonds in a covalent crystal, or where some moments had turned over by themselves. Holes on separate anions were mostly tried only with parallel spins, so their net spin is undecided.", "known_error": "Against 60 measured levels of pairs, most of them in Si and none a deep one in an oxide, this method's HSE06 missed by 0.09 eV on average and by at most 0.42, so close levels or spins may be in the wrong order, and 14 of the 60 came out metastable or at or beyond a band's edge. Against 18 measured binding energies HSE06 missed by 0.21 eV on average and by at most 0.74, nearly always binding too strongly. Other functionals' values weren't checked against measurements. Levels in wide-gap oxides and nitrides are probably less sure, since they move with the share of exact exchange. The large cell moved about 95% of r²SCAN's levels and bindings by 0.09 eV or less, though it tends to move a layered host's further. Searching 61 defects again, with three times the random moves, found a lower state in HSE06 for 5 of them, by 0.2 to 0.5 eV, and at 7 of 183 stable charges.", "definitions": "The two parts are nearest neighbours of their kinds of site, and an interstitial lies beside its partner or on an atom beside it. A binding energy is the separate parts' energy less the pair's, so it's positive where they attract. At a fixed charge the parts share it in the cheapest way that their counted states allow, which may leave a hole (h⁺) or an electron (e⁻) to the crystal. At a given Fermi level each has its own stable charge, and electrons come and go at that level. A neutral defect is the lowest of its neutral state and its charged ones with their carriers given to the crystal, at the band's edge or self-trapped. Each charge has the lowest sites, shape and spin that were found for it, so a level may join states on unlike sites. Levels are thermodynamic. Stable charges, structures and unlabelled values are HSE06's. A level at or just beyond an edge is of a localised state, and may lie inside the real gap, above all where HSE06's is too narrow. Another functional's values are for the same charges, from its own valence band, and may lie outside its own gap. They're left out where no such state was obtained in it, or its lowest isn't counted. A state isn't counted if a carrier has over 30% of its weight spread on the far half of the atoms, so shallow, hydrogen-like levels are missing, and such a donor or acceptor shows as charged across the gap. Nor is one in which the host breaks down at an extreme charge, by joining its anions with more holes than the parts bring or by further atoms leaving their sites, though most that have a milder charge's shape do count, as do most pairs with v_O at +2. Such states weren't searched in full. A state's energy is its cell's less the perfect cell's, with its electrons exchanged at the valence band's top and no reservoir for its atoms. Its nearest atoms are in Å from its middle. An atom's moment is the spin in its share of the cell, which can be a neighbour's dangling bond's. A small v is a vacancy.", "notes_with_values_in_HSE06_unless_they_name_another_method": ["Some of these results are doubtful; see the notes after them."], "band_gap_eV": {"HSE06": 1.14, "r2SCAN": 0.77}, "binding_energies": {"at_fixed_charge": [{"reaction": "Al_Si(-1) + Ni_i(0) + h⁺ → Al_Si–Ni_i(0)", "binding_eV": {"HSE06": 0.78}}, {"reaction": "Al_Si(-1) + Ni_i(0) → Al_Si–Ni_i(-1)", "binding_eV": {"HSE06": 0.1, "r2SCAN": 0.11, "r2SCAN_in_the_large_cell": 0.11}}], "by_fermi_level_in_HSE06": [{"fermi_level": "the valence band's top", "reaction": "Al_Si(-1) + Ni_i(0) → Al_Si–Ni_i(0) + e⁻", "binding_eV": {"HSE06": 0.78}}, {"fermi_level": "mid-gap", "reaction": "Al_Si(-1) + Ni_i(0) → Al_Si–Ni_i(0) + e⁻", "binding_eV": {"HSE06": 0.21}}, {"fermi_level": "the conduction band's bottom", "reaction": "Al_Si(-1) + Ni_i(0) → Al_Si–Ni_i(-1)", "binding_eV": {"HSE06": 0.1}}], "between_neutral_defects_in_HSE06": {"binding_eV": {"HSE06": 0.78}, "with_their_carriers_in_the_crystal": ["Al_Si(-1)"]}}, "stable_charges_in_HSE06": [0, -1], "charge_transition_levels": [{"transition": "(0/-1)", "above_valence_band_eV": {"HSE06": 0.68, "r2SCAN": 0.39, "r2SCAN_in_the_large_cell": 0.4}, "below_conduction_band_in_HSE06_eV": 0.46}], "levels_at_or_just_beyond_an_edge_in_HSE06": [{"transition": "(+1/0)", "above_valence_band_eV": {"HSE06": -0.01, "r2SCAN": -0.03, "r2SCAN_in_the_large_cell": 0.02}, "below_conduction_band_in_HSE06_eV": 1.15}], "parts_alone": {"Al_Si": {"stable_charges_in_HSE06": [-1], "charge_transition_levels": []}, "Ni_i": {"stable_charges_in_HSE06": [0], "charge_transition_levels": [], "levels_at_or_just_beyond_an_edge_in_HSE06": [{"transition": "(+1/0)", "above_valence_band_eV": {"HSE06": -0.02}, "below_conduction_band_in_HSE06_eV": 1.16}]}}, "states": [{"method": "HSE06, with r²SCAN's change to the finer mesh in its energy", "charge": 1, "stable_for_fermi_levels_eV": null, "net_spin_μB": 0, "structure": "One Ni lies between the sites, with 5 Si at 2.29 to 2.37 Å and 1 Al at 2.36 Å. One Al lies on a 4-fold site of Si, with 1 Ni at 2.36 Å and 4 Si at 2.39 to 2.63 Å. Those two atoms are 2.36 Å apart.", "energy_eV": {"HSE06": -5738.109}, "of_which_Kumagai_Oba_correction_eV": 0.134}, {"method": "HSE06, with r²SCAN's change to the finer mesh in its energy", "charge": 0, "stable_for_fermi_levels_eV": [0.0, 0.68], "net_spin_μB": 1, "structure": "One Ni lies between the sites, with 5 Si at 2.31 to 2.38 Å and 1 Al at 2.36 Å. One Al lies on a 4-fold site of Si, with 1 Ni at 2.36 Å and 4 Si at 2.39 to 2.56 Å. Those two atoms are 2.36 Å apart. Its largest moments, in μB, are 0.48 on Ni and 0.10 on Al.", "energy_eV": {"HSE06": -5738.118}, "of_which_Kumagai_Oba_correction_eV": 0, "nearest_atoms": ["Ni -1.09 -0.31 0.31", "Al 1.09 0.31 -0.31", "Si -0.45 1.76 1.12", "Si -0.45 -1.12 -1.76", "Si -3.15 -1.06 1.06", "Si -1.75 -2.51 -0.33", "Si -1.75 0.33 2.51", "Si 2.39 1.74 -1.74", "Si 2.41 -1.11 1.11"], "next_state_found": {"method": "HSE06, with r²SCAN's change to the finer mesh in its energy", "higher_by_eV": {"HSE06": 0.04}, "net_spin_μB": 1, "structure": "One Ni lies between the sites, with 1 Al at 2.38 Å and 9 Si at 2.48 to 2.87 Å. One Al lies on a 4-fold site of Si, with 4 Si at 2.37 to 2.49 Å and 1 Ni at 2.38 Å. Those two atoms are 2.38 Å apart. Its largest moments, in μB, are 0.80 on Ni."}}, {"method": "HSE06, with r²SCAN's change to the finer mesh in its energy", "charge": -1, "stable_for_fermi_levels_eV": [0.68, 1.14], "net_spin_μB": 0, "structure": "One Al lies on a 4-fold site of Si, with 4 Si at 2.38 to 2.48 Å and 1 Ni at 2.39 Å. One Ni lies between the sites, with 5 Si at 2.28 to 2.37 Å and 1 Al at 2.39 Å. Those two atoms are 2.39 Å apart.", "energy_eV": {"HSE06": -5737.434}, "of_which_Kumagai_Oba_correction_eV": 0.054, "nearest_atoms": ["Al -0.43 0.44 -1.02", "Ni 0.43 -0.44 1.02", "Si -0.42 -2.40 1.82", "Si 2.40 0.42 1.82", "Si 0.96 -0.97 3.19", "Si -1.80 -1.00 0.48", "Si 0.99 1.80 0.48", "Si -1.84 1.83 -2.34", "Si 1.00 -1.00 -2.33"]}], "search": {"charges_tried": [-3, -2, -1, 0, 1, 2, 3], "r2SCAN_relaxations_in_the_small_cell": 346, "r2SCAN_relaxations_in_the_main_cell": 24, "HSE06_relaxations": 8}, "host_crystal": {"lattice": "relaxed in r²SCAN", "primitive_cell_Å": ["0.0000 2.7221 -2.7221", "-2.7221 -2.7221 0.0000", "0.0000 2.7221 2.7221"], "atoms_Å": ["Si -2.0415 0.6805 -2.0416", "Si -0.6805 2.0416 2.0416"], "static_permittivity_in_r2SCAN_xx_yy_zz": [11.7, 11.7, 11.7], "supercells": {"small": {"atoms": 64, "nearest_image_Å": 10.9}, "main": {"atoms": 216, "nearest_image_Å": 16.3, "matrix": [[-3, -6, -3], [-3, 0, 3], [-3, 0, -3]], "k_point": [0.23, -0.23, -0.25]}, "large": {"atoms": 512, "nearest_image_Å": 21.8}}}, "notes_on_the_results": {"notes_with_values_in_HSE06_unless_they_name_another_method": ["Al_Si–Ni_i(+1) has another spin within 0.1 eV, so its spin is undecided."]}, "run_times": ["search of many r²SCAN relaxations, four at a time, in the small cell, 12 runs (64 to 65 atoms): 233 to 1,395 s each on 16 vCPUs (AMD EPYC).", "r²SCAN relaxation, in the main cell, 25 runs: 70 to 603 s each on 8 vCPUs (AMD EPYC, Intel Xeon).", "HSE06 band edges, in the primitive cell (2 atoms): 7 s on 32 vCPUs (AMD EPYC).", "r²SCAN band edges, in the primitive cell, 2 runs (2 atoms): 6 to 14 s each on 32 vCPUs (AMD EPYC).", "HSE06 relaxation, in the main cell, 9 runs: 7 to 53 s each on one H100.", "r²SCAN single point, in the main cell on 2×2×2 k-points, 14 runs: 87 to 417 s each on 16 vCPUs (AMD EPYC, Intel Xeon).", "r²SCAN single point, in the main cell, 7 runs: 78 to 168 s each on 8 vCPUs (AMD EPYC).", "r²SCAN relaxation, in the large cell: 113 s on 32 vCPUs (AMD EPYC).", "r²SCAN relaxation, in the large cell, 3 runs: 9 to 16 s each on one H100."]}